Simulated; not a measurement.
{"formula": "Ca2GaGe2", "space_group": "P4/mbm", "property": "orbital make-up of the electronic states", "method": {"name": "r²SCAN, with Löwdin's projections of the states", "program": "our DFT code", "known_error": "In our tests on 61 crystals, our DFT code and VASP agreed within 0.05 eV on a centre and 1 point on a share nine times in ten, but another choice of orbitals often changes a share by 10 to 60% of itself, and typically moves a centre by 0.1 eV, or by 0.3 for an early metal's d and 0.7 for a metal's p."}, "notes": ["Our DFT code projects the states on free atoms' orbitals, made orthogonal by Löwdin's method, and our own script averages over energy, so counts and shares are approximate.", "A shell's centre is the mean energy of the middle 80% of its filled states, over all its element's atoms, and its marks are the means around their 10% and 90% points. Its count includes its share of the bonds, so a formally empty shell has one too.", "Energies are from the Fermi level, and states are counted down to −17 eV. A shell may have gaps between its marks, so its centre is a mean and needn't be a level. Weight in a distant band can pull a mark far out, and the centre too.", "Densities of states are of both spins, and are converged to about 5%, except beside narrow peaks and in dips. Those at the Fermi level are averaged over about 0.1 eV, so beside a steep edge they take in its tail.", "The rest of the states lies in shells that aren't named, such as most elements' outer s, or in no orbital, as between the atoms. Most metals' empty p shells aren't projected on, so their neighbours' counts and shares take in part of that weight.", "The empty d shell of Ca is projected on for the shares, and not for the counts.", "The d shell of Ca is wide enough to take in part of the neighbours' states, so its weight at the Fermi level can be too high."], "values": {"filled_shells": {"Ga 4s": {"electrons_per_atom": 1.3, "centre_eV": -6.11, "lower_mark_eV": -9.3, "upper_mark_eV": -2.1}, "Ga 4p": {"electrons_per_atom": 2.4, "centre_eV": -2.72, "lower_mark_eV": -8.3, "upper_mark_eV": -0.4}, "Ge 4s": {"electrons_per_atom": 1.5, "centre_eV": -8.38, "lower_mark_eV": -10.4, "upper_mark_eV": -3.7}, "Ge 4p": {"electrons_per_atom": 3.4, "centre_eV": -2.48, "lower_mark_eV": -6.4, "upper_mark_eV": -0.7}}, "states_at_the_fermi_level_per_eV_per_atom": 0.39, "mean_states_per_eV_per_atom_in_ranges_from_the_fermi_level": {"−1.5 to 0 eV": 0.46, "−0.3 to 0 eV": 0.41, "0 to 0.3 eV": 0.34, "0 to 1.5 eV": 0.35}, "shares_at_the_fermi_level_percent": {"Ge 4p": 36, "Ca 3d": 35, "Ga 4p": 15, "Ga 4s": 6, "Ge 4s": 3, "the rest": 4}, "states_at_the_fermi_level_per_eV_per_atom_of_its_element": {"Ca 3d": 0.34, "Ga 4s": 0.13, "Ga 4p": 0.29, "Ge 4s": 0.032, "Ge 4p": 0.35}}, "structure": {"cell": {"a": 7.044, "c": 4.533}, "sites": [["Ca", "4g", 0.1744, 0.6744, 0], ["Ga", "2b", 0, 0, 0.5], ["Ge", "4h", 0.3727, 0.8727, 0.5]], "relaxed_in": "r²SCAN", "starting_structure": "a calculated one from the Alexandria database"}, "ground_state": {"method": "r²SCAN", "program": "our DFT code", "energy_above_hull_meV_per_atom": 108, "magnetic_order": "none"}, "notes_on_the_results": {"notes": ["Within 1.5 eV of the Fermi level the density of states, per eV and atom and averaged over about 0.1 eV, is highest (0.65) at the lower end of that range. Within 1.5 eV of the Fermi level it is lowest (0.27) at +1.45 eV."]}, "run_times": {"this_property": ["Our DFT code, r²SCAN single point with density of states, 2 runs (10 atoms, 200 k-points, 1,500-point k-mesh for the density of states): 17 to 20 s each on 16 vCPUs (AMD EPYC).", "Of these, the runs added for the analysis of the shells (methods run: r²SCAN) used 4.5 vCPU-minutes.", "Of these, the runs added for the analysis of the Fermi level (methods run: r²SCAN) used 5.3 vCPU-minutes.", "A calculation may also rest on runs that weren't added for it."]}}